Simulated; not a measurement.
{"formula": "La3Mn4Si4", "space_group": "I-43m", "property": "magnetic ground state among collinear orders", "method": {"name": "r²SCAN", "program": "dft", "known_error": "On metals of V to Ni other than oxides and halides in our tests, it told rightly whether a magnet has a net moment or is an antiferromagnet in 82 of 96, made strong magnets' net moments 14% too large on average, and gave moments to 13 of 22 that have no magnetic order. Its competing phases and elements may have used any of our builds. Put on one zero, their energies agreed within 0.13 meV per atom in nine of ten, but about one magnetic run in fifty ended in another state."}, "notes": ["The moments are spins alone, and a site's is that within a sphere whose radius is about 0.4 of its atom's shortest bond.", "Plain r²SCAN's moments in the antiferromagnetic metals that we tested were about right where the measured ones are large, but 1 to 2 μB too high where those are about 2 μB or less. Plain r²SCAN also gives moments, small or large, to many metals that have no magnetic order.", "r²SCAN's large moments on Mn made several metals' volumes over 5% too large in our tests."], "caution": "Some of these results are doubtful; see the notes after them.", "structure": {"cell": {"a": 7.678}, "sites": [["La", "6b", 0, 0.5, 0.5], ["Mn", "8c", 0.1266, 0.1266, 0.1266], ["Si", "8c", 0.3089, 0.3089, 0.3089]], "relaxed_in": "r²SCAN", "starting_structure": "a calculated one from the Alexandria database"}, "values": {"magnetic_order": "antiferromagnetic", "kind_of_order_is_decided_in_this_method": true, "net_moment_μB_per_formula_unit": 0.0, "site_moments_μB": {"Mn": [3.35, -3.35]}, "list_of_orders": [{"order": "the ground state's order (spins opposed in none of the Mn–Mn pairs at 2.75 Å and all at 4.68 Å)", "energy_meV_per_magnetic_atom": -153}, {"order": "spins opposed in 2/3 of the Mn–Mn pairs at 2.75 Å and 2/3 at 4.68 Å", "energy_meV_per_magnetic_atom": -111}, {"order": "spins opposed in none of the Mn–Mn pairs at 2.75 Å and half at 4.68 Å", "energy_meV_per_magnetic_atom": -93}, {"order": "spins opposed in 2/3 of the Mn–Mn pairs at 2.75 Å and half at 4.68 Å", "energy_meV_per_magnetic_atom": -69}, {"order": "parallel spins", "energy_meV_per_magnetic_atom": 0}]}, "ground_state": {"method": "r²SCAN", "program": "dft", "energy_above_hull_meV_per_atom": 93}, "notes_on_the_results": {"notes": ["By their coarse meshes of k-points, the list's energies can be several meV off.", "Another structure of this formula, one built by analogy in space group Immm, lies 46 meV per atom below the crystal.", "Spins are parallel out to 2.75 Å, and opposed in all of the Mn–Mn pairs at 4.68 Å and in none at 6.05 Å. The spins form (100) layers 1.9 Å apart, two up and two down.", "This is the lowest state found from 19 collinear starts. The list's distances and energies, per Mn, are from rougher runs with fewer k-points, on one structure close to the final one. With the two compared states relaxed and with the full k-points, this state lies 143 meV per Mn below parallel spins. The list leaves out further states, from −64 up."]}}